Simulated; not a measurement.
{"formula": "Ca3SnBr8", "space_group": "R-3m", "property": "Mössbauer parameters", "of": {"nucleus": "119Sn"}, "method": {"name": "r²SCAN+rVV10", "program": "dft", "known_error": "In our tests its isomer shifts missed 27 measured ones by 0.12 mm/s on average, and its splittings were typically a quarter off, and too large for tin(II)."}, "notes": ["The parameters are for atoms at rest. Velocities are for the γ ray of 23.87 keV. The splitting has the sign of eQVzz, for the excited level's tabulated quadrupole moment Q of −132 mb (Stone, IAEA, INDC(NDS)-0833, 2021).", "The isomer shift is against CaSnO₃ or SnO₂, from the density at the nucleus by a straight line that is fitted to the measured shifts of 27 sites. How well it ranks similar crystals hasn't been tested.", "Spin–orbit coupling is left out, which can move the gradients at and beside Sn. In our tests it moved some heavy elements' by next to nothing, and Bi's in Bi₂Se₃ by over half.", "The remaining notes are on the crystal's structure and ground state.", "The gap of a halide in r²SCAN+rVV10 is typically 25 to 35% too narrow, by our tests."], "values": {"sites": {"Sn": {"isomer_shift_mm_per_s": 4.26, "quadrupole_splitting_mm_per_s": -0.2, "Vzz_1e21_V_per_m2": 2.44, "asymmetry": 0, "Vzz_axis": "along c"}}}, "structure": {"cell": {"a": 8.534, "c": 18.653}, "sites": [["Ca", "9d", 0.5, 0, 0.5], ["Sn", "3b", 0, 0, 0.5], ["Br", "6c", 0, 0, 0.2497], ["Br", "18h", 0.1624, 0.8376, 0.0825]], "relaxed_in": "r²SCAN+rVV10", "starting_structure": "a calculated one from the Alexandria database"}, "ground_state": {"method": "r²SCAN+rVV10", "program": "dft", "energy_above_hull_meV_per_atom": 11, "magnetic_order": "none"}, "notes_on_the_results": {"notes": ["By Löwdin's projections, Sn's valence shell holds 1.97 s and 1.44 p electrons, of which the p orbital along the axis of Vzz holds 0.45 electrons, and the two across it 0.50 each on average. These counts move charge from anions to cations, so they compare only between sites with like neighbours, and to about 0.03 electron. In our tests an imbalance of under 0.2 electron followed the gradient poorly. In a few test crystals an s electron was worth about +3.6 mm/s of shift, and a p electron −0.4."]}, "run_times": {"this_property": ["r²SCAN+rVV10 single point with electric field gradients (12 atoms, 98 k-points): 45 s on 4 vCPUs (Intel Xeon).", "r²SCAN+rVV10 single point (12 atoms, 98 k-points): 44 s on 4 vCPUs (Intel Xeon).", "Together these used 5.9 vCPU-minutes."]}}